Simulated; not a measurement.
{"formula": "RbNd2CuS4", "space_group": "Cmcm", "property": "lattice thermal conductivity", "of": {"temperature_K": 600}, "method": {"name": "the phonons' Boltzmann equation with three-phonon, four-phonon and isotope scattering, and wave-like tunnelling between branches, on forces from r²SCAN", "program": "Our DFT code, phono3py 4.13 and FourPhonon 1.3, with our own scripts for the force constants", "known_error": "In our test of r²SCAN near 300 K on 7 crystals with such strongly damped phonons, it was typically a factor of 1.4 from the measured value, and mostly too low."}, "notes": ["The conductivity is a mean over directions, for the perfect lattice as it is at 0 K, whether or not that survives to this temperature.", "The force constants were fitted to the forces in 86 randomly displaced supercells, with Born charges found by perturbation theory in our DFT code with r²SCAN.", "The strongest bonds set the cubic forces' share, which says little of a loosely held atom.", "The carriers' medians are weighted by the heat that each mode carries, and that of the free path needn't be the product of the other two. These medians follow whichever modes still carry the heat, so more scattering can raise them.", "Branches are counted from the lowest at each wavevector.", "The phonons' mesh has 650 wavevectors, and a listed mode's share of the heat is that of all its equivalent wavevectors together. The modes nearest Γ also stand for the longer waves that the mesh misses, so their shares, and those of the lowest frequencies, depend on the mesh. The four-phonon rates are sampled at random, so the lifetime and share of a mode that is scattered mostly that way can be far off.", "Tunnelling between branches is in the conductivity, and is left out of the shares of the heat and of the medians.", "The 4f levels of Nd, which scatter phonons and hold heat in a real crystal, are left out.", "An element's sites are numbered in the order in which the structure lists them.", "Wavevectors q are in the reciprocal axes of the conventional cell.", "Our tests of these vibrations against measurement had no crystal with a partly filled 4f shell in the core.", "The remaining notes are on the crystal's structure and ground state.", "Nd is calculated as trivalent, with its 4f electrons held in the core, so their moment and levels are left out. Its PAW file is pslibrary's, regenerated with an added f projector that was set by agreement with VASP.", "r²SCAN puts Cu's and Ag's filled d levels too high, so such a compound's gap is typically 0.6 to 1.1 eV too narrow, and can close."], "caution": "Some of these results are doubtful; see the notes after them.", "values": {"conductivity_W_per_m_K": 1.1, "conductivity_by_axis_W_per_m_K": {"a": 1.5, "b": 0.92, "c": 1.0}, "isotopically_pure_conductivity_W_per_m_K": 1.1, "conductivity_in_100_nm_grains_W_per_m_K": 0.94, "conductivity_by_axis_within_one_100_nm_grain_W_per_m_K": {"a": 1.3, "b": 0.71, "c": 0.83}, "frequency_below_which_heat_is_carried_in_100_nm_grains_cm-1": {"50%": 45, "90%": 104}, "percent_of_heat_by_the_lowest_three_branches_in_100_nm_grains": 59, "lattice_thermal_diffusivity_mm2_per_s": 0.71, "isochoric_heat_capacity_MJ_per_m3_K": 1.61, "heat_carriers": {"median_free_path_nm": 16, "median_speed_km_per_s": 2.2, "median_lifetime_ps": 6.3, "percent_of_heat_capacity_that_carries_half_the_heat": 0.75}, "frequency_below_which_heat_is_carried_cm-1": {"50%": 39, "90%": 94}, "percent_of_heat_by_frequency_cm-1": {"0 to 20": 15, "20 to 40": 37, "40 to 60": 23, "60 to 80": 11, "80 to 100": 6, "100 to 120": 2, "120 to 140": 2, "over 140": 5}, "percent_of_heat_by_branch": {"1": 23, "2": 20, "3": 23, "4": 6, "5": 7, "6": 2, "7 to 48": 19}, "modes_that_carry_the_most_heat": [{"branch": 3, "at": "q = (0, 1/5, 0)", "equivalent_wavevectors": 2, "frequency_cm-1": 19, "speed_km_per_s": 4.1, "lifetime_ps": 45, "percent_of_heat": 4.0}, {"branch": 3, "at": "q = (0, 0, 1/5)", "equivalent_wavevectors": 2, "frequency_cm-1": 22, "speed_km_per_s": 4.4, "lifetime_ps": 30, "percent_of_heat": 3.1}, {"branch": 3, "at": "q = (0, 1/5, 1/5)", "equivalent_wavevectors": 4, "frequency_cm-1": 28, "speed_km_per_s": 4.0, "lifetime_ps": 16, "percent_of_heat": 2.5}, {"branch": 1, "at": "q = (0, 1/5, 1/5)", "equivalent_wavevectors": 4, "frequency_cm-1": 15, "speed_km_per_s": 2.2, "lifetime_ps": 47, "percent_of_heat": 2.2}, {"branch": 3, "at": "q = (1/13, 0, 0)", "equivalent_wavevectors": 2, "frequency_cm-1": 30, "speed_km_per_s": 4.6, "lifetime_ps": 14, "percent_of_heat": 2.2}, {"branch": 3, "at": "q = (1/13, 0, 1/5)", "equivalent_wavevectors": 4, "frequency_cm-1": 35, "speed_km_per_s": 4.3, "lifetime_ps": 10, "percent_of_heat": 2.2}, {"branch": 2, "at": "q = (1/13, 1/5, 1/5)", "equivalent_wavevectors": 8, "frequency_cm-1": 24, "speed_km_per_s": 2.6, "lifetime_ps": 13, "percent_of_heat": 1.7}, {"branch": 3, "at": "q = (1/13, 1/5, 0)", "equivalent_wavevectors": 4, "frequency_cm-1": 37, "speed_km_per_s": 4.5, "lifetime_ps": 6.8, "percent_of_heat": 1.6}], "heat_capacity_weighted_anharmonic_linewidth_percent_of_frequency": 6.6, "that_linewidth_without_four_phonon_scattering_percent": 4.0, "cubic_forces_at_classical_thermal_displacements_percent_of_harmonic": 30, "four_phonon_percent_of_heat_carrying_phonons_scattering": 21, "tunnelling_percent_of_conductivity": 18}, "structure": {"cell": {"a": 4.088, "b": 14.112, "c": 14.05}, "sites": [["Rb", "4c", 0, 0.1054, 0.25], ["Nd", "8f", 0, 0.3653, 0.0612], ["Cu", "4c", 0, 0.8347, 0.25], ["S", "4a", 0, 0, 0], ["S", "4c", 0, 0.4234, 0.25], ["S", "8f", 0, 0.2606, 0.6135]], "relaxed_in": "r²SCAN", "starting_structure": "a measured one from the Crystallography Open Database"}, "ground_state": {"method": "r²SCAN", "program": "our DFT code", "energy_above_hull_meV_per_atom": 0, "magnetic_order_without_4f_moments": "none"}, "notes_on_the_results": {"notes": ["The conductivity would be 31% higher without four-phonon scattering, and 1% lower in the relaxation-time approximation.", "Our own correction for the longest sound waves, which phono3py's mesh samples poorly, gives 10% of the conductivity.", "The grains' walls are taken to scatter every phonon. The conductivity in grains includes 0.21 W/(m K) of tunnelling, which was calculated again with the walls' scattering added to the modes' widths. The values by axis within one grain include tunnelling.", "Tunnelling isn't calculated again for the mean values without four-phonon scattering and with one isotope of each element, but is held at 0.21 W/(m K).", "By the fitted force constants, the lowest optical mode at Γ is 39 cm⁻¹, with 60% of its kinetic energy on Nd, 24% on S (12% on S1 and 10% on S3) and 14% on Rb; and the lowest mode of the waves that double the cell, at q = (0, 0, 1/2), is 25 cm⁻¹, moving the atoms mostly along b, with 55% of its kinetic energy on Nd, 22% on S (11% on S3) and 13% on Rb. Under 40 cm⁻¹ the fit can be off by tens of cm⁻¹, and can hide a weak instability. A mode can be low because its atoms are heavy, so these shares needn't show which atom is held most loosely.", "At 600 K its phonons are strongly damped. Heat then also shifts their frequencies, which is left out, and can change the value by a third or more.", "A separate calculation of its harmonic spectrum, by frozen waves, found no imaginary mode at its own wavevectors."]}, "run_times": {"this_property": ["Drawing of randomly displaced supercells: 2 s on 4 vCPUs (AMD EPYC).", "Our DFT code, r²SCAN single point, 88 runs: from 13 s (80 atoms, 2 k-points) to 2.0 min (80 atoms, 16 k-points) on 16 vCPUs, summing to 38 min.", "Our DFT code, r²SCAN single point, 2 runs (48 atoms, 4 k-points): 27 to 29 s each on 4 vCPUs (AMD EPYC).", "Our DFT code, r²SCAN DFPT permittivity and Born charges with their ground state (16 atoms, 80 k-points, 320-point k-mesh for the field's response in a reduced basis): 5.7 min on 16 vCPUs (AMD EPYC).", "phono3py and FourPhonon, phonon Boltzmann transport with three-phonon scattering and randomly sampled four-phonon processes, after a fit of force constants to given forces (16 atoms, 650 three-phonon q-points): 4.0 min on 16 vCPUs (Intel Xeon).", "Together these used 13 vCPU-hours."]}}